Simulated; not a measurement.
{"formula": "TiSn9O20", "space_group": "C2/m", "property": "spin–orbit splittings at the band edges", "method": {"name": "r²SCAN with spin–orbit coupling", "program": "dft", "known_error": "In our tests on 11 semiconductors with no atom heavier than tellurium, r²SCAN's split-off energies were typically 5% under the measured ones (in Carrier and Wei, arXiv:cond-mat/0403409), while its gaps are usually too narrow, and its spin splittings have had only one test against measurement (Sakano et al., arXiv:1205.3005)."}, "notes": ["The bands, and so the gap, were made self-consistent with spin–orbit coupling, with no atom moved.", "The crystal has an inversion, which with time reversal keeps every level twofold, so no band's spins are split.", "But for a few atoms, the crystal's cell is nearly 5 copies of a smaller one. The smaller cell's bands and phonon branches are folded into this one's zone, so a gap may be direct, or a state or mode lie at Γ, only by that folding.", "The remaining notes are on the crystal's structure and ground state.", "The gap in r²SCAN is typically 20 to 30% too narrow, by our tests."], "structure": {"cell": {"a": 14.379, "b": 6.705, "c": 7.425, "beta": 92.48}, "sites": [["Ti", "2a", 0, 0, 0], ["Sn", "2c", 0, 0, 0.5], ["Sn", "4i", 0.1976, 0, 0.1988], ["Sn", "4i", 0.1994, 0, 0.7015], ["Sn", "4i", 0.3992, 0, 0.4013], ["Sn", "4i", 0.4012, 0, 0.9022], ["O", "4g", 0, 0.2987, 0], ["O", "4i", 0.0565, 0, 0.2469], ["O", "4i", 0.1329, 0, 0.9428], ["O", "4i", 0.2599, 0, 0.4554], ["O", "4i", 0.338, 0, 0.1451], ["O", "4i", 0.4618, 0, 0.6567], ["O", "8j", 0.1009, 0.1946, 0.5952], ["O", "8j", 0.1999, 0.3056, 0.1976]], "relaxed_in": "r²SCAN", "starting_structure": "a calculated one from the Materials Project"}, "values": {"r²SCAN_gap_without_the_coupling_eV": 2.21, "r²SCAN_gap_with_the_coupling_eV": 2.21, "valence_top_at": "Γ", "conduction_bottom_at": "Γ", "valence_spin_splitting_meV": 0, "valence_spin_splitting_coefficient_α_eV_Å": 0, "conduction_spin_splitting_meV": 0, "conduction_spin_splitting_coefficient_α_eV_Å": 0}, "ground_state": {"method": "r²SCAN", "program": "dft", "energy_above_hull_meV_per_atom": 11, "magnetic_order": "none"}, "notes_on_the_results": {"notes": ["Without the coupling, neither edge is a threefold level that lies clear of the other bands, so no split-off energy is given."]}, "run_times": {"this_property": ["r²SCAN+SOC single point with band energies (30 atoms, 36 k-points, with a search for the band edges over many further k-points): 24 s on 16 vCPUs (AMD EPYC)."]}}